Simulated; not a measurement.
{"film": "amorphous In–Ga–Zn oxide (In:Ga:Zn = 1:1:2)", "defect": "one N in place of an O", "series": "N atoms in place of O in amorphous In–Ga–Zn oxide (In:Ga:Zn = 1:1:2), from site to site", "method": "Plane-wave PAW DFT in our DFT code, at the one k-point (¼, ¼, ¼) and at the film's own fixed lattice. r²SCAN found the structures, with the middle of a smooth cutoff at 330 eV in the searches and then at 540 eV. HSE06, DD-PBE0 and HISS are single points at those structures, at 510 eV. DD-PBE0 has 1/ε∞ = 0.28 of exact exchange, by the film's calculated ε∞, and HISS is a double range-separated hybrid. An even number of electrons was relaxed without spin, and then tested for a lower magnetic state in r²SCAN, but not in the hybrids. \"HSE06, relaxed\" is no single point, but has each structure converged again in HSE06. At each charge DFT relaxed starting structures about the site. Where a first round of those gave a form of the wanted sort, with an even number of electrons, a learned potential proposed more. The lowest form of that sort was taken, which needn't be the lowest in the cell. Where hops were searched, it then settled, step by step, into any lower minimum that it reaches with its charge kept, either over less than 0.2 eV or, if that minimum is no hop away, by a way no higher than its lowest hop. The film wasn't annealed about it. At −1 it's the ion N³⁻ at the chosen O's site, or within 2.5 Å of it. At 0 that N has one hole, and at +1 it's bonded to a neighbouring O, wherever the two then lie. A lone N with two holes, or one that is bonded to several O, wasn't searched. A single hole counts as trapped if two atoms have at least 0.45 of its spin in r²SCAN, by Hirshfeld's moments. r²SCAN tends to spread a hole, and to distort the film too little about it. It may find none where a hybrid would, and the hybrids' single points may bind one too weakly. That, or a missed form, would make the correlation energy U too low. A formation energy has the Fermi level at the same method's conduction edge, counts N from ½N₂ and O from ½O₂ at rest, and has Kumagai and Oba's correction for a charge's images. A level (q/q′) is the Fermi level at which those charges' lowest forms tie. Unless they say otherwise, levels are counted from the same method's conduction edge in the perfect cell, with its atoms at rest, so a positive one is in the band. The valence edge is that cell's highest filled level, and a level under it means that the holes would rather be in the band. Two charges' forms may lie at different places, and what is calculated from both then includes the energy of that move. The edges are from a 2×2×2 mesh through Γ. Electrons that spread over more than a quarter of the atoms are the band's, and give no value. Atoms' charges and spins, lengths and harmonic wavenumbers are r²SCAN's, the last with all but the defect's own atoms held. A free energy adds the ideal gases, those atoms' modes and an O₂'s spin states, less the chosen O's three modes for each O of the film that those atoms include or replace, and no other change in the film's vibrations or edges. To see whether the glass itself had relaxed, each of r²SCAN's forms was undone and relaxed, which can miss a gain. A form one hop away wasn't, and may include one. It's the end of a hop that was recorded, and others may end lower. In, Ga and Zn count as bonded to O, F or N within 2.65, 2.35 and 2.5 Å, and to Cl within 0.35 more. Two anions are bonded within 2.1 Å, or 2.3 with Cl. A metal's count of O leaves out an added O₂. Its bond to O is broken or made if it passes that length by 0.15 Å on both sides. Coordinates are in Å from the middle of the defect's anions, or from the O that has most of a lone hole, as are a form's distances to the chosen site and to other forms. The film's change leaves out any atom that is added or taken out, with its bonds.", "film's_making": "The film is modelled by 8 cubic, periodic and stoichiometric cells of 162 atoms, with no surface and no hydrogen of their own. A learned potential cooled each from a melt, at 30 K/ps from 1,900 to 700 K, at no pressure. Most compositions were cooled more slowly, but those like this one then tend to crystallise. r²SCAN relaxed the cells to zero pressure, though a cube keeps a shear stress of about 1 GPa, and aged them: it put a vacancy (neutral, and +2) or a proton at each O, or a hydride beside each metal atom, relaxed, undid that and relaxed again, and kept any form that was over 0.04 eV lower with no O–O or metal–metal bond. A wider search can still find lower ones. A sputtered or ALD film isn't made so, and its structure may differ.", "known_errors": "At 30 sites of ten such defects in three compositions, r²SCAN's search was repeated with up to twice the starts and other random shakes. Of their 55 forms, 51 kept their energy within 0.05 eV. The other four differed by 0.3 to 0.5 eV (20 to 35% of r²SCAN's mean gap), two each way, so a search can miss a lower form. In cells four times as large, relaxed again in r²SCAN at the lower cutoff and with no new search, 55 formation energies moved by 0.13 eV, and 39 levels by 0.12 (root mean squares; both about 9% of that gap). Those of charged added O, of two holes and of two trapped electrons moved by up to 0.5. At the same structures, 16 r²SCAN levels differed in VASP by 0.04 eV, and 47 formation energies by 0.08 (root mean squares; 3 and 6% of that gap). From each method's conduction edge, 27 two-electron levels of added O, and of N, F or Cl in an O's place, lay on average 0.60 eV higher in r²SCAN than in the RPA with G₀W₀'s edge, and 0.42 higher in HSE06 (20 and 14% of G₀W₀'s gap). DD-PBE0's and HISS's differed from the RPA's by 2 and 4% of it (root mean squares).", "lab_check": "No energy or level of this defect in an amorphous film was compared with a measurement, so those and their trends with composition are unchecked. In crystals, the enthalpies of making Zn₃N₂, GaN and InN from their metals' oxides and N₂, with O₂ given off, were compared with measured ones, at 298 K and with r²SCAN's harmonic modes. HSE06's were 8% too low (0.39 eV for each N; a root mean square), which misses our bar of 0.2 eV, DD-PBE0's 8%, r²SCAN's 6% and HISS's 3%. HSE06's changes between metals were off by 22% of the measured changes, within our bar of 50%. In crystalline ZnO, the (0/−1) level's depth under the conduction edge was compared with a measured optical threshold. HSE06's was 45% too shallow (0.95 eV), which misses our bar of 0.3 eV, r²SCAN's 72%, DD-PBE0's 30% and HISS's 27%, though a threshold can overstate a level's depth. There HSE06 puts most of the neutral form's hole on N, as is observed. The level's change between oxides is unchecked. HSE06's gap of amorphous InGaZnO₄ is 21% under measured ones, and DD-PBE0's and HISS's are 8 to 9% over.", "cell": {"atoms": "In18 Ga18 Zn36 O90", "side_Å": 12.8, "film's_density_g/cm³": 5.67}, "site": "cell 6, site 116 (InZn3), an O that was chosen at random, apart from its cell's others", "that_O_in_the_perfect_film": {"its_metals_(and_how_many_O_each_has)": "Zn at 1.93 Å (4 O), Zn at 2.01 Å (5 O), In at 2.08 Å (5 O), Zn at 2.11 Å (4 O)", "Bader_charge_e": -1.27, "electron's_potential_energy_over_the_mean_at_O_eV": 0.13, "atoms_within_3.5_Å_of_it_xyz": "O 0.00 0.00 0.00; Zn 1.20 -1.05 1.09; Zn 0.71 1.53 -1.10; In -1.51 -1.25 -0.69; Zn -0.95 1.10 1.53; O -0.23 2.65 0.51; O 0.13 0.05 2.80; O -2.36 0.49 -1.57; O 2.66 0.14 1.49; O -0.34 -2.24 -2.07; O 0.63 0.61 -3.03; O 1.20 -2.86 1.36; O -2.98 -1.36 0.84"}, "cell's_gap_eV": {"r²SCAN": 1.37, "HSE06": 2.51, "DD-PBE0": 3.5, "HISS": 3.43, "HSE06, relaxed": 2.55}, "calculated_static_permittivity_in_the_correction": 11.5, "charges": [{"charge": "+1", "starting_structures": "42", "it_is": "N bonded to an O", "bonds": ["O–N at 1.543 Å"], "its_anions": [{"atom": "O", "its_metals_(and_how_many_O_each_has)": "Zn at 2.11 Å (4 O), In at 2.23 Å (6 O), Zn at 2.41 Å (5 O)", "Bader_charge_e": -0.91}, {"atom": "N", "its_metals_(and_how_many_O_each_has)": "Zn at 2.03 Å (3 O), Zn at 2.10 Å (4 O), In at 2.18 Å (5 O)", "Bader_charge_e": -0.85}], "from_the_chosen_site_Å": 1.56, "film's_change": {"furthest_move": "In by 0.92 Å", "move_over_0.5_Å": "1 In, 1 Zn and 2 O", "bonds_broken": "1 In–O and 2 Zn–O", "bonds_made": "3 In–O, 1 Ga–O and 2 Zn–O"}, "atoms_within_3.5_Å_xyz": "O -0.60 0.23 -0.43; N 0.60 -0.23 0.43; Zn 0.26 0.71 2.20; Zn 2.01 1.13 -0.32; In 0.15 -2.36 0.46; Zn -1.79 1.63 0.60; In 0.01 0.82 -2.49; Zn -2.61 -1.05 -0.08; O 1.09 2.34 1.30; O -1.87 -1.68 1.68; O 2.00 0.24 -2.33; O 0.92 2.59 -1.48; O -1.63 1.25 2.47; O 1.12 -2.71 -1.38; O -1.68 -2.69 -0.85; O -3.35 0.72 -0.13; Zn 0.06 3.48 0.01", "its_own_atoms'_wavenumbers_cm⁻¹": [709, 574, 481, 388, 299, 258], "highest_filled_Kohn–Sham_level,_where_it's_over_the_valence_edge_and_lies_at_the_defect,_from_the_conduction_edge_eV": {"r²SCAN": -0.92, "HSE06": -1.92, "DD-PBE0": -2.88, "HISS": -2.76, "HSE06, relaxed": -1.86}, "formation_energy_eV": {"r²SCAN": 5.13, "HSE06": 5.42, "DD-PBE0": 5.92, "HISS": 6.25, "HSE06, relaxed": 5.44}, "of_which_the_images'_correction_in_r²SCAN_eV": 0.09, "to_add_for_a_free_energy_eV": {"against": "1 bar of N₂ and 0.2 bar of O₂", "100 °C": -0.09}}, {"charge": "0", "starting_structures": "7, of which 1 shared their charge with a band, or had no bond to hold it", "its_anions": [{"atom": "N", "its_metals_(and_how_many_O_each_has)": "Zn at 1.89 Å (2 O), Zn at 1.95 Å (4 O), In at 2.12 Å (4 O)", "Bader_charge_e": -1.11, "spin": 0.77}], "atoms_with_at_least_0.1_of_the_hole's_spin": [{"atom": "N", "its_metals_(and_how_many_O_each_has)": "Zn at 1.89 Å (2 O), Zn at 1.95 Å (4 O), In at 2.12 Å (4 O)", "Bader_charge_e": -1.11, "spin": 0.77, "is_the_defect's_own_atom": true}], "from_the_chosen_site_Å": 0.36, "film's_change": {"furthest_move": "Zn by 0.34 Å"}, "atoms_within_3.5_Å_xyz": "N 0.00 0.00 0.00; Zn 1.09 -1.01 1.18; Zn 0.48 1.60 -1.00; In -1.78 -1.07 -0.43; Zn -1.35 1.37 2.01; O -0.63 -2.11 -1.86; O -0.61 2.71 0.81; O -0.19 0.20 2.97; O -2.65 0.63 -1.35; O 2.49 0.21 1.76; O 0.34 0.74 -2.95; Zn 0.62 -1.11 -3.11; O 2.41 2.22 -0.99; O 1.05 -2.75 1.75", "formation_energy_eV": {"r²SCAN": 4.56, "HSE06": 4.68, "DD-PBE0": 4.7, "HISS": 4.79, "HSE06, relaxed": 4.67}}, {"charge": "−1", "starting_structures": "25", "it_is": "a nitride ion", "its_anions": [{"atom": "N", "its_metals_(and_how_many_O_each_has)": "Zn at 1.88 Å (2 O), Zn at 1.94 Å (4 O), Zn at 2.01 Å (3 O), In at 2.05 Å (4 O)", "Bader_charge_e": -1.48}], "from_the_chosen_site_Å": 0.08, "film's_change": {"furthest_move": "Zn by 0.50 Å", "bonds_broken": "1 Zn–O", "bonds_made": "1 Zn–O"}, "atoms_within_3.5_Å_xyz": "N 0.00 0.00 0.00; Zn 1.21 -1.10 0.94; Zn 0.69 1.40 -1.16; Zn -0.97 1.03 1.43; In -1.44 -1.22 -0.79; O -0.38 2.73 0.56; O 0.06 0.13 2.90; O -2.45 0.47 -1.64; O 2.71 0.04 1.51; O -0.35 -2.31 -2.21; O 0.59 0.56 -3.16; O 1.26 -2.88 1.44", "its_own_atoms'_wavenumbers_cm⁻¹": [645, 622, 469], "highest_filled_Kohn–Sham_level,_where_it's_over_the_valence_edge_and_lies_at_the_defect,_from_the_conduction_edge_eV": {"r²SCAN": -0.45, "HSE06": -1.38, "DD-PBE0": -2.32, "HISS": -2.11, "HSE06, relaxed": -1.43}, "formation_energy_eV": {"r²SCAN": 4.25, "HSE06": 4.07, "DD-PBE0": 3.7, "HISS": 3.98, "HSE06, relaxed": 4.03}, "of_which_the_images'_correction_in_r²SCAN_eV": 0.13, "to_add_for_a_free_energy_eV": {"against": "1 bar of N₂ and 0.2 bar of O₂", "100 °C": -0.05}}], "between_the_charges'_forms_in_r²SCAN_Å": {"+1 and 0": 1.8, "+1 and −1": 1.6, "0 and −1": 0.4}, "levels_from_the_conduction_edge_eV": {"(+1/−1)": {"r²SCAN": -0.44, "HSE06": -0.68, "DD-PBE0": -1.11, "HISS": -1.14, "HSE06, relaxed": -0.7}, "(+1/0)": {"r²SCAN": -0.57, "HSE06": -0.75, "DD-PBE0": -1.23, "HISS": -1.47, "HSE06, relaxed": -0.77}, "(0/−1)": {"r²SCAN": -0.31, "HSE06": -0.61, "DD-PBE0": -1.0, "HISS": -0.81, "HSE06, relaxed": -0.64}}, "those_levels_over_the_valence_edge_eV": {"(+1/−1)": {"r²SCAN": 0.93, "HSE06": 1.83, "DD-PBE0": 2.39, "HISS": 2.29, "HSE06, relaxed": 1.85}, "(+1/0)": {"r²SCAN": 0.8, "HSE06": 1.76, "DD-PBE0": 2.27, "HISS": 1.96, "HSE06, relaxed": 1.78}, "(0/−1)": {"r²SCAN": 1.06, "HSE06": 1.9, "DD-PBE0": 2.5, "HISS": 2.62, "HSE06, relaxed": 1.92}}, "correlation_energy_U,_the_second_electron's_level_less_the_first's_eV": {"r²SCAN": 0.26, "HSE06": 0.14, "DD-PBE0": 0.23, "HISS": 0.66, "HSE06, relaxed": 0.13}, "stablest_of_these_charges_at_the_conduction_edge,_before_any_hop": {"r²SCAN": "−1", "HSE06": "−1", "DD-PBE0": "−1", "HISS": "−1", "HSE06, relaxed": "−1"}, "those_methods_agree_on_it": true, "formation_energy_of_this_site's_bare_vacancy,_before_any_settling_elsewhere,_by_charge_eV": {"+2": {"r²SCAN": 3.1, "HSE06": 3.49, "DD-PBE0": 4.42, "HISS": 4.69, "HSE06, relaxed": 3.52}, "0": {"r²SCAN": 2.9, "HSE06": 2.65, "DD-PBE0": 2.71, "HISS": 3.01, "HSE06, relaxed": 2.65}}, "energy_of_filling_it_from_½N₂,_with_electrons_at_the_conduction_edge_eV": {"from charge 0 to −1": {"r²SCAN": 1.36, "HSE06": 1.42, "DD-PBE0": 1.0, "HISS": 0.96, "HSE06, relaxed": 1.39}, "from charge +2 to −1": {"r²SCAN": 1.15, "HSE06": 0.58, "DD-PBE0": -0.72, "HISS": -0.72, "HSE06, relaxed": 0.51}}, "note_on_the_runs": "A run of rough relaxations has up to four, with the time of all and the steps of the longest.", "run_times": ["rough r²SCAN relaxations of a search, in our DFT code, 35 runs (162 atoms): 59 to 3,217 s each on 4 vCPUs (AMD EPYC, Intel Xeon).", "relaxations with a learned potential, and not DFT, 2 runs (162 atoms): 4 to 5 s each on one shared H100.", "r²SCAN relaxation and single point, in our DFT code, 5 runs (162 atoms): 160 to 453 s each on 8 vCPUs (AMD EPYC, Intel Xeon).", "single points in HSE06, DD-PBE0, HISS, with the search for lower states, in our DFT code, 3 runs (162 atoms): 41 to 125 s each on one H100.", "HSE06 relaxation and single point, in our DFT code, 3 runs (162 atoms): 23 to 44 s each on one H100.", "r²SCAN force constants by finite differences, in our DFT code, 3 runs (162 atoms): 155 to 1,274 s each on 8 vCPUs (AMD EPYC, Intel Xeon).", "the molecule N₂ in each method, with its modes, in our DFT code (2 atoms): 185 s on 8 vCPUs (Intel Xeon).", "the molecule O₂ in each method, in our DFT code (2 atoms): 54 s on one H200.", "rough r²SCAN relaxations of a search, in our DFT code (162 atoms): 96 s on 8 vCPUs (Intel Xeon).", "r²SCAN relaxation and single point, in our DFT code (162 atoms): 12 s on one H200.", "single points in HSE06, DD-PBE0, HISS, with the search for lower states, in our DFT code (162 atoms): 47 s on one H200.", "HSE06 relaxation and single point, in our DFT code (162 atoms): 20 s on one H200.", "single points in r²SCAN, HSE06, DD-PBE0, HISS, with the search for lower states, in our DFT code (162 atoms): 113 s on one H200.", "single points in HSE06, with the search for lower states, in our DFT code (162 atoms): 34 s on one H200."]}